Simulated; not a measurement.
{"property": "core-level binding energies and their shifts (XPS)", "surface": "amorphous InGaZnO₄ with 6.9 OH per nm²", "species": "What this step leaves on the surface.", "step": "Later ligand exchange, on amorphous InGaZnO₄ with 6.9 OH per nm²: first BCl₃ binds at O–H and loses Cl as HCl; and in this step the grafted group loses Cl as HCl to another O–H", "equation": "O–H* + O–BCl₂* → (O)₂BCl* + HCl", "notation": "A star marks what is bound to the surface. The atoms before a grafted atom count the surface's hydrogens that its ligands have taken, and it may be bonded to more.", "molecules": ["BCl₃, boron trichloride", "HCl, hydrogen chloride"], "structure_from": "r²SCAN+rVV10 in our DFT code relaxed it, after a search with a learned potential. Nothing here shows that the step occurs, and the product may have lower forms.", "series": ["Core levels after a step on several surfaces: first BCl₃ binds at X–H and loses Cl as HCl; and in this step the grafted group loses Cl as HCl to another X–H, changing the surface", "Core levels after a step on amorphous InGaZnO₄ with 6.9 OH per nm²: first MCl₃ binds at O–H and loses Cl as HCl; and in this step the grafted group loses Cl as HCl to another O–H, changing the central atom M", "Core levels after a step on amorphous InGaZnO₄ with 6.9 OH per nm²: BCl₃ loses one Cl after another, the first as it arrives from the gas, changing the number of ligands already lost"], "slab": "The slab was cut from a glass that the learned potential PET-MAD-S 1.6 quenched from the melt, and that r²SCAN+rVV10 relaxed to zero stress. Its lower part is held, and carries three split water molecules. That potential placed the water, and annealed the slab, and r²SCAN+rVV10 then chose among several forms. Here its cell has 55 O, 12 Zn, 12 In, 12 Ga, 12 H, B and Cl in all, on 1.16 nm², which makes 0.86 of the added species per nm². This is one patch of 1.2 nm² of one glass, whose sites differ from each other and from other patches'. The clean face is metastable, as a rearranged form of a slab of 105 atoms lies about 0.4 eV lower in r²SCAN+rVV10.", "definition": "A binding energy is the energy that takes one electron out of that atom's core shell, with the other electrons relaxed and the nuclei held, as in the main line of an X-ray photoelectron spectrum (XPS). It counts from the clean face's vacuum level, with the substrate's own lines held where they are on the clean face, as spectra are aligned in practice. A measured spectrum counts from the sample's Fermi level, and so lies several eV lower, so it's the distances between the lines here, the substrate's included, that compare with one. A shift is this line less the other, so that a positive one is a higher binding energy. Its initial-state part is the change in the depth of the shell's Kohn–Sham level without a hole, and its final-state part is the rest, which is negative where the hole is better screened. Satellites, multiplets and vibrations are left out.", "method": "Plane-wave PAW DFT in VASP 6.6.1, in r²SCAN, HSE06 and PBEsol, all on that one structure, with a cutoff of 450 eV, real-space projectors, Gaussian smearing of 0.05 eV, the Γ point, and the Coulomb kernel cut off across the vacuum. The PAW files are O, Zn, In_d, Ga_d, H, B and Cl_GW. Each energy is the difference of two self-consistent total energies, with and without the hole (ΔSCF). The hole is spherical and has no spin, and the rest of the core is frozen. The runs have no spin. The electron leaves the slab. Our own classical correction turns the thin slab, with a hole in every cell, into a thick solid with one hole. It treats the hole as a charge in a layered dielectric (after Komsa and Pasquarello, Phys. Rev. Lett. 110, 095505, 2013), whose permittivity is the slab's own answer to a field in r²SCAN. With a hole the bands' fillings are held, with few or no empty bands, so VASP's warnings of too few bands and of their order are expected. The energy is minimised until a step gains under 3 meV, or for at most 16 steps (twice, if those still gain over 30), in PBEsol from the ground state's orbitals, and then in each other functional from the last one's. That aims at the state which grows out of the ground state, though where the hole pulls an empty level down, electrons can drift into it. Charges are Bader's, from critic2, and count the hole's own. They're only a rough guide to a shift, since a hole makes its atom's basin swell, and the border between two atoms of one element moves easily. So a species' gain of Bader electrons overstates what the hole draws from the slab, most of all where its atom is bonded to the surface. A bond here is a distance within about 0.4 Å of the sum of two covalent radii.", "scale": "The calculation gives only differences, so each functional is made to match one measured line of each element, which no shift depends on: B 1s at 199.98 eV in BCl3 gas (as given by Beach, 1985); Cl 2p3/2 at 207.39 eV in HCl gas (as given by Beach, 1985); O 1s at 539.9 eV in H2O gas (as given by Ozaki et al., 2016); Ga 2p3/2 at 1116.4 eV from the Fermi level in gallium (as given by the X-Ray Data Booklet), with HSE06 made to match r²SCAN on GaMe3 gas instead; In 3d5/2 at 443.9 eV from the Fermi level in indium (as given by the X-Ray Data Booklet), with HSE06 made to match r²SCAN on InMe3 gas instead; Zn 2p3/2 at 1021.8 eV from the Fermi level in zinc (as given by the X-Ray Data Booklet), with HSE06 made to match r²SCAN on ZnMe2 gas instead. ", "known_errors": "Our lab check was on OH, water and small molecules on oxides, half of them on TiO₂. r²SCAN missed 14 measured shifts between two lines of one element in one sample by 0.30 eV on average, or 11% of their mean size (HSE06 by 0.31 eV and PBEsol by 0.29 eV), and by 1.1 at most, and had the right sign in 14 of the 14 of 0.2 eV or more. It missed 4 distances between lines of unlike elements by 0.34 eV on average, or 0.16% (HSE06 by 0.26 eV and PBEsol by 0.53 eV), and by 0.5 at most. That met our own marks. It had no case like this one, with such a species on this sort of substrate, so these values' errors may be larger. The scale of Ga, In and Zn is set in a metallic crystal, and carries over to other materials less well. On such scales r²SCAN's binding energies of gases were off from measurements by -0.1 to +0.1 eV for Sn, -1.2 to -0.3 eV for Ti, -1.1 to -0.3 eV for Cr, +0.3 to +0.4 eV for Fe and +0.2 to +0.9 eV for Co (at most 0.3%), and no other element was tested. A distance between such a line and another element's has that error too, and shifts between like compounds should be surer. On the molecules by which we chose the PAW files, r²SCAN's shifts differed on average from those of all-electron PySCF, whose whole core relaxes, by 0.10 eV for B (3%; 5 molecules; 0.12 eV in the final-state part alone), 0.09 eV for Cl (3%; 7 molecules; 0.03 eV in the final-state part alone), 0.03 eV for O (2%; 8 molecules; 0.05 eV in the final-state part alone), 0.04 eV for Ga (2%; 4 molecules; 0.29 eV in the final-state part alone), 0.04 eV for In (2%; 3 molecules; 0.08 eV in the final-state part alone) and 0.14 eV for Zn (6%; 3 molecules; 0.29 eV in the final-state part alone). In tests on a few insulators and semiconductors, a line moved by 0.03 eV on average and 0.16 at most with the holes twice as far apart, at the same coverage (21 holes, in PBEsol); by 0.03 eV on average and 0.10 at most with a thicker slab (9 holes, in PBEsol); by 0.01 eV on average and 0.08 at most with a finer k-mesh (15 holes, in PBEsol); by 0.03 eV on average and 0.13 at most with a cutoff of 600 eV and exact projectors (9 holes, in r²SCAN). Between our thin slabs of one compound, the distance of the substrate's own lines from each other varies by up to about 0.4 eV (0.7 in SrTiO₃). No shift of a surface species from a free molecule was checked against measurements, and such a one also has the error of the face's vacuum level. The lines are for this coverage, and include the field of the species in the other cells. In three PBEsol tests outside metals, a quarter of the coverage moved a line by 0.14 to 0.37 eV, or 14 to 27% of the species' change to the vacuum level. A line also depends on its structure: bonds 0.02 Å shorter moved one molecule's Hf 4f by 0.22 eV.", "substrate": {"about": "Its own lines are of a hole on one atom near the clean slab's middle, which is only 5 Å under its outermost atoms, moved by their initial-state shifts to the mean of that element's atoms there.", "binding_energy_eV": {"In 3d5/2": {"r²SCAN": 448.97, "HSE06": 449.05, "PBEsol": 448.82}, "Ga 2p3/2": {"r²SCAN": 1121.72, "HSE06": 1121.84, "PBEsol": 1121.49}, "Zn 2p3/2": {"r²SCAN": 1025.85, "HSE06": 1025.97, "PBEsol": 1025.75}, "O 1s": {"r²SCAN": 534.55, "HSE06": 534.54, "PBEsol": 534.64}}, "standard_deviation_of_those_atoms'_levels_in_r²SCAN_eV": {"In": 0.35, "Ga": 0.36, "Zn": 0.21, "O": 0.43}, "electronic_permittivity_in_the_slab's_middle_in_r²SCAN": 4.0, "change_of_the_vacuum_level_from_the_clean_face's_in_r²SCAN_eV": 0.7}, "lines": [{"line": "B 1s", "atom": "B1", "which_is": "B in BCl, bonded to Cl, and to 2 O of the surface", "atoms_like_it_with_itself": 1, "bond_lengths_ang": {"Cl": [1.83], "surface O": [1.35, 1.36]}, "height_over_the_clean_face's_outermost_heavy_atom_ang": 0.2, "binding_energy_eV": {"r²SCAN": 196.72, "HSE06": 196.71, "PBEsol": 196.68}, "shifts": [{"from": "free BCl3's B bonded to 3 Cl", "eV": {"r²SCAN": -3.26, "HSE06": -3.27, "PBEsol": -3.3}, "initial-state_part_in_r²SCAN_eV": -2.44, "final-state_part_in_r²SCAN_eV": -0.82}], "in_r²SCAN": {"bader_charge_without_and_with_the_hole_e": [2.26, 1.65], "species'_gain_of_bader_electrons_with_the_hole": 0.96, "correction_for_the_hole's_images_already_included_eV": 2.84}}, {"line": "Cl 2p3/2", "atom": "Cl2", "which_is": "Cl in BCl, bonded to B", "atoms_like_it_with_itself": 1, "bond_lengths_ang": {"B": [1.83]}, "height_over_the_clean_face's_outermost_heavy_atom_ang": 1.5, "binding_energy_eV": {"r²SCAN": 204.03, "HSE06": 204.08, "PBEsol": 203.99}, "shifts": [{"from": "free BCl3's Cl bonded to B", "eV": {"r²SCAN": -2.84, "HSE06": -2.82, "PBEsol": -2.87}, "initial-state_part_in_r²SCAN_eV": -1.68, "final-state_part_in_r²SCAN_eV": -1.16}], "in_r²SCAN": {"bader_charge_without_and_with_the_hole_e": [-0.74, 0.04], "species'_gain_of_bader_electrons_with_the_hole": 0.22, "correction_for_the_hole's_images_already_included_eV": 3.04}}, {"line": "O 1s", "atom": "O3", "which_is": "surface O bonded to 2 Zn, and to B of the species", "atoms_like_it_with_itself": 1, "bond_lengths_ang": {"Zn": [1.99, 2.03], "species B": [1.36]}, "height_over_the_clean_face's_outermost_heavy_atom_ang": -0.1, "binding_energy_eV": {"r²SCAN": 535.85, "HSE06": 535.85, "PBEsol": 535.91}, "shifts": [{"from": "the substrate's own line", "eV": {"r²SCAN": 1.3, "HSE06": 1.31, "PBEsol": 1.27}, "initial-state_part_in_r²SCAN_eV": 0.3, "final-state_part_in_r²SCAN_eV": 1.0}], "in_r²SCAN": {"bader_charge_without_and_with_the_hole_e": [-1.46, -0.87], "correction_for_the_hole's_images_already_included_eV": 2.8}}, {"line": "O 1s", "atom": "O4", "which_is": "surface O bonded to In and Zn, and to B of the species", "atoms_like_it_with_itself": 1, "bond_lengths_ang": {"In": [2.15], "Zn": [2.25], "species B": [1.35]}, "height_over_the_clean_face's_outermost_heavy_atom_ang": -0.5, "binding_energy_eV": {"r²SCAN": 535.61, "HSE06": 535.62, "PBEsol": 535.66}, "shifts": [{"from": "the substrate's own line", "eV": {"r²SCAN": 1.06, "HSE06": 1.09, "PBEsol": 1.02}, "initial-state_part_in_r²SCAN_eV": 0.19, "final-state_part_in_r²SCAN_eV": 0.87}], "in_r²SCAN": {"bader_charge_without_and_with_the_hole_e": [-1.47, -0.88], "correction_for_the_hole's_images_already_included_eV": 2.78}}], "agreement_of_the_functionals": {"shifts_whose_sign_they_agree_on": 4, "shifts_whose_sign_they_disagree_on": 0, "their_mean_span": "0.05 eV, or 2% of the shifts' mean size"}, "clean_face's_top_atoms'_binding_energies_in_r²SCAN_eV": ["O bonded to H, Ga and In, 2.7 Å deep: 535.99", "O bonded to H, Ga and In, 0.3 Å deep: 537.20", "O bonded to H and Ga, 0.0 Å deep: 536.09", "O bonded to H and Ga, 0.4 Å deep: 536.46", "O bonded to H and 2 Zn, 1.8 Å deep: 536.45", "O bonded to H, In and Zn, 0.5 Å deep: 535.83"], "structure": {"about": "In Å, with z along the outward normal. The atoms with lines are numbered, and the rest of the species and the slab's nearest atoms follow.", "cell_ang": [[10.829, 0.0, 0.0], [0.318, 10.751, 0.0], [0.0, 0.0, 24.0]], "atoms": ["B1 0.00 0.00 0.00", "Cl2 -0.42 1.17 1.33", "O3 -0.93 -0.94 -0.30", "O4 1.16 0.22 -0.66", "Zn -0.86 -2.68 -1.27", "Zn -1.65 -0.16 -2.03", "In 1.50 2.13 -1.58", "Zn 1.53 -0.94 -2.55", "O 1.62 0.88 -3.19", "O -0.38 -1.62 -2.86", "H 0.40 3.70 0.31", "O -1.13 1.66 -2.26", "O -2.83 -3.11 -1.77", "H 3.18 -2.29 -1.18", "O 2.60 -2.47 -1.93", "O -3.44 -0.43 -2.63", "O 0.93 3.80 -0.48", "O -0.80 -4.49 -0.71", "O 3.62 2.70 -1.39"]}, "run_times": ["the ground state of a slab in VASP, in PBEsol and then r²SCAN and then HSE06, with its answer to a field (105 atoms): 1,090 s on 16 vCPUs (AMD EPYC).", "a core hole of a slab in VASP, in PBEsol and then r²SCAN and then HSE06, 4 runs (105 atoms): 807 to 1,121 s each on 16 vCPUs (AMD EPYC, Intel Xeon)."]}